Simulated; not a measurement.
{"title": "Si₃H₈(g) + H* → SiH₃* + Si₂H₆(g), at a surface Ge atom on H-covered Ge(110)", "sort": "exchange with a surface group", "process": "epitaxy on Ge from the vapour, or its doping, pretreatment or contamination", "equation": "Si₃H₈(g) + H* → SiH₃* + Si₂H₆(g)", "surface": "H-covered Ge(110): unreconstructed. Each dangling bond bears H. The site is a surface Ge atom. In the equation, * marks a group on the surface.", "molecules": ["trisilane"], "series": [{"series": "exchange with a surface group, as the crystal changes (reaction: Si₃H₈(g) + H* → SiH₃* + Si₂H₆(g); face: (110); cover of the other sites: H)", "what_changes": "the crystal", "here": "Ge, at a surface Ge atom"}, {"series": "exchange with a surface group, as the reaction changes (crystal: Ge; face: (110); cover of the other sites: H; at a surface Ge atom)", "what_changes": "the reaction", "here": "Si₃H₈(g) + H* → SiH₃* + Si₂H₆(g)"}, {"series": "exchange with a surface group, as the face changes (reaction: Si₃H₈(g) + H* → SiH₃* + Si₂H₆(g); crystal: Ge; cover of the other sites: H; at a surface Ge atom)", "what_changes": "the face", "here": "(110)"}], "method": {"slab": "The slab has 5 atomic layers, and was built at the bulk's r²SCAN+rVV10 lattice constants. Its lowest layer is held, as is the underside's ending of H. The top's reconstruction and cover were chosen, and weren't tested against others. For this record DFT relaxed all but the 24 held atoms of the slab's 84 (Ge₆₀H₂₄), in a periodic cell of 12.00 by 11.31 Å at 90° (1.36 nm²) that is 30 Å high.", "dft": "Plane-wave PAW DFT in our DFT code, with a cutoff of 510 eV (around which the plane waves fade out), a 2×2 mesh of k-points shifted from Γ by 0.5 and 0.5 of a step, Gaussian smearing of 0.02 eV and a dipole correction. Each gas is one molecule in a box, at the same cutoff. Structures were converged on r²SCAN+rVV10's own forces, to 0.03 eV/Å unless a doubt says otherwise, by our optimiser, in which a learned potential only chooses the next point. Each energy is then a single point with a search for lower electronic states, magnetic ones included. The values in HSE06-D3(BJ), rev-vdW-DF2, RPBE and ωB97M-V are such single points on r²SCAN+rVV10's structures, and not those methods' own minima or saddles. RPBE has no dispersion term, so can put a state that dispersion binds, as it does a large adsorbed molecule, far too high.", "search": "Paths were searched with the potential PET-MAD (PET-MAD-S 1.6, learned from r²SCAN without spin), with D3(BJ) added. From 2 choices of reacting atoms it relaxed 112 poses with the bonds half made, tried to climb from 16 of them to saddles, and drove the bonds from 10 other starts, and found 9 paths, repeats included. The choices were of these sorts: the two bonds swap partners; the molecule's Si atom gives one of its own H atoms to the leaving group, and takes the surface's. 3 of the lowest paths were then tried in DFT. The record gives one that runs downhill from the gas if there is one, and otherwise the lowest, preferring those without side reactions. Each saddle has a negative curvature in DFT, and was followed down on both sides. A lower path, or another reaction altogether, may exist. Any barrier between the gas and the path's start wasn't searched for in DFT.", "clusters": "A value “on a cluster” is the slab's in ωB97M-V, plus the named method's less ωB97M-V's on H18Ge4Si3, which is cut from each structure around the reacting atoms, with H on its 7 cut bonds. A gas is its own cluster. Those runs are our DFT code's, all-electron and scalar-relativistic, with the functionals in x2c-TZVPPall with added diffuse functions, and with no counterpoise correction. CCSD(T) is on restricted Hartree–Fock orbitals, with a frozen core and frozen natural orbitals, in x2c-TZVPPall, and MP2 adds the step to x2c-QZVPPall with diffuse functions, without extrapolating. Whatever the cluster leaves out, such as most of a molecule's binding by dispersion, stays the hybrid's. As a test of the cut, the change from r²SCAN+rVV10 to ωB97M-V in the barrier differs by 0.02 eV between cluster and slab, or 1% of that value.", "zero_point_terms": "They are harmonic, from the vibrations of 18 atoms at and around the reacting bonds, with all the others held. Each is for r²SCAN+rVV10's own states, and needn't suit a method whose value is between others.", "warnings": "The optimiser's points go through the program's interface for dynamics, which can warn of a trajectory's energy whenever the search jumps to an unrelated structure. A real change of electronic state at a given structure shows against its single point, and is then listed as a doubt."}, "known_errors": ["This sort of step hasn't been checked against measurements. Where 17 of our saddles' energies from the gas were set against experiments, mostly for small molecules on silicon and metals, r²SCAN+rVV10 was off by 0.38 eV on average (70% of their mean size), and too low in 16. On the same structures the error was 0.30 eV (55%) in rev-vdW-DF2, 0.28 eV (51%) in RPBE.", "In 94 random steps of this kind, a second search with two to four times the tries found a path more than 0.1 eV lower, or one with no barrier, in 6, where barriers averaged 1.0 eV. Six slower ones hadn't ended, and neither search can find a mechanism that wasn't among its routes.", "On our structures, mostly of non-metals, VASP's single points repeated 133 of r²SCAN+rVV10's barriers to 0.008 eV on average (1% of their mean size), and 159 reaction energies to 0.012 eV (1%). A finer k-mesh moved such values by under 0.01 eV on average (under 1%), and by 0.17 eV at most.", "Energies are electronic ones, extrapolated to no smearing, with no zero-point, thermal or entropy terms and no spin–orbit coupling. They hold for this slab and coverage, and the slab's size wasn't varied for this case."], "doubts": ["Some of these results are doubtful; see the notes after them."], "reacting_bonds": {"site_and_mechanism": "the two bonds swap partners", "bonds_to_form": ["Si86–Ge8", "Si85–H83"], "bonds_to_break": ["Si86–Si85", "Ge8–H83"]}, "outcome": "One saddle was found on the path.", "values": [{"quantity": "barrier", "definition": "The energy of the saddle less that of the path's start.", "eV": {"r²SCAN+rVV10": 2.15, "CCSD(T) on a cluster": 2.5, "HSE06-D3(BJ)": 2.16, "rev-vdW-DF2": 1.98, "RPBE": 2.24, "ωB97M-V": 2.51}, "agreement": "The slab's 4 methods with dispersion span 0.53 eV, or 25% of r²SCAN+rVV10's value.", "zero_point_term_to_add_eV": {"r²SCAN+rVV10": -0.03}}, {"quantity": "saddle's energy from the gas", "definition": "The energy of the saddle less that of the reactants apart. It's negative where the saddle lies below the gas's level.", "eV": {"r²SCAN+rVV10": 1.81, "CCSD(T) on a cluster": 2.07, "HSE06-D3(BJ)": 1.64, "rev-vdW-DF2": 1.64, "RPBE": 2.48, "ωB97M-V": 2.08}, "agreement": "The slab's 4 methods with dispersion agree on the sign, and span 0.44 eV, or 24% of r²SCAN+rVV10's value. RPBE, without dispersion, has the same sign as r²SCAN+rVV10.", "zero_point_term_to_add_eV": {"r²SCAN+rVV10": -0.01}}, {"quantity": "reverse barrier", "definition": "The energy of the saddle less that of the path's end.", "eV": {"r²SCAN+rVV10": 2.36, "CCSD(T) on a cluster": 2.75, "HSE06-D3(BJ)": 2.4, "rev-vdW-DF2": 2.19, "RPBE": 2.33, "ωB97M-V": 2.76}, "agreement": "The slab's 4 methods with dispersion span 0.57 eV, or 24% of r²SCAN+rVV10's value.", "zero_point_term_to_add_eV": {"r²SCAN+rVV10": -0.05}}, {"quantity": "largest rise", "definition": "Each method's own largest rise from one state to a later one, between the reactants and the products, among the states that it calculated. In r²SCAN+rVV10 it's from the path's start to the saddle.", "eV": {"r²SCAN+rVV10": 2.15, "CCSD(T) on a cluster": 2.5, "HSE06-D3(BJ)": 2.16, "rev-vdW-DF2": 1.98, "RPBE": 2.48, "ωB97M-V": 2.51}, "agreement": "The slab's 4 methods with dispersion span 0.53 eV, or 25% of r²SCAN+rVV10's value.", "zero_point_term_to_add_eV": {"r²SCAN+rVV10": -0.03}}, {"quantity": "adsorption energy", "definition": "The energy of the path's start less that of the reactants apart. It's negative where the gas binds, before it reacts. Only places near the reacting sites were searched.", "eV": {"r²SCAN+rVV10": -0.34, "CCSD(T) on a cluster": -0.44, "HSE06-D3(BJ)": -0.51, "rev-vdW-DF2": -0.35, "RPBE": 0.23, "ωB97M-V": -0.44}, "agreement": "The slab's 4 methods with dispersion agree on the sign, and span 0.17 eV, or 50% of r²SCAN+rVV10's value. RPBE, without dispersion, has the opposite sign to r²SCAN+rVV10.", "zero_point_term_to_add_eV": {"r²SCAN+rVV10": 0.03}}, {"quantity": "reaction energy", "definition": "The energy of the products apart less that of the reactants apart. It's negative where the step releases energy. The surface after was relaxed from this path's end, and may not be in its lowest form.", "eV": {"r²SCAN+rVV10": -0.28, "CCSD(T) on a cluster": -0.35, "HSE06-D3(BJ)": -0.37, "rev-vdW-DF2": -0.3, "RPBE": -0.04, "ωB97M-V": -0.34}, "agreement": "The slab's 4 methods with dispersion agree on the sign, and span 0.09 eV, or 32% of r²SCAN+rVV10's value. RPBE, without dispersion, has the same sign as r²SCAN+rVV10.", "zero_point_term_to_add_eV": {"r²SCAN+rVV10": 0.01}}, {"quantity": "reaction energy before anything leaves", "definition": "The energy of the path's end less that of the reactants apart.", "eV": {"r²SCAN+rVV10": -0.55, "CCSD(T) on a cluster": -0.69, "HSE06-D3(BJ)": -0.76, "rev-vdW-DF2": -0.56, "RPBE": 0.14, "ωB97M-V": -0.69}, "agreement": "The slab's 4 methods with dispersion agree on the sign, and span 0.21 eV, or 38% of r²SCAN+rVV10's value. RPBE, without dispersion, has the opposite sign to r²SCAN+rVV10.", "zero_point_term_to_add_eV": {"r²SCAN+rVV10": 0.04}}, {"quantity": "desorption energy of what leaves", "definition": "The energy of the products apart less that of the path's end. It includes the surface's relaxation afterwards, and no barrier to it was searched for.", "eV": {"r²SCAN+rVV10": 0.27, "CCSD(T) on a cluster": 0.34, "HSE06-D3(BJ)": 0.39, "rev-vdW-DF2": 0.26, "RPBE": -0.19, "ωB97M-V": 0.34}, "agreement": "The slab's 4 methods with dispersion agree on the sign, and span 0.13 eV, or 48% of r²SCAN+rVV10's value. RPBE, without dispersion, has the opposite sign to r²SCAN+rVV10.", "zero_point_term_to_add_eV": {"r²SCAN+rVV10": -0.03}}], "rate_constants": {"about": "log₁₀ of rates in s⁻¹ over one saddle at one site, by harmonic transition-state theory. Each takes its method's energies, and r²SCAN+rVV10's quantum vibrations of the atoms that the zero-point terms cover, with those under 50 cm⁻¹ raised to that. The spread is that of the methods with dispersion. It isn't the whole error, since tunnelling, other paths, anharmonic motion and the other atoms' entropy are left out. None is given where a barrier is too low for the theory, or from a molecule that the method binds by under 3kT. They haven't been checked against measurements, and aren't rates of growth or etching.", "tables": [{"of": "From the gas over the saddle. It's for a free site and an ideal gas at 1 Torr, and holds while adsorbed molecules mostly desorb again. None is given where they would mostly fill the site.", "rates": [{"celsius": 300, "log10_per_second": {"r²SCAN+rVV10": -15.3, "CCSD(T) on a cluster": -17.5, "HSE06-D3(BJ)": -13.8, "rev-vdW-DF2": -13.7, "RPBE": -21.1, "ωB97M-V": -17.6}, "spread_in_decades": 3.9}, {"celsius": 400, "log10_per_second": {"r²SCAN+rVV10": -12.8, "CCSD(T) on a cluster": -14.7, "HSE06-D3(BJ)": -11.5, "rev-vdW-DF2": -11.5, "RPBE": -17.8, "ωB97M-V": -14.8}, "spread_in_decades": 3.3}, {"celsius": 500, "log10_per_second": {"r²SCAN+rVV10": -11.0, "CCSD(T) on a cluster": -12.6, "HSE06-D3(BJ)": -9.8, "rev-vdW-DF2": -9.8, "RPBE": -15.3, "ωB97M-V": -12.7}, "spread_in_decades": 2.9}]}, {"of": "From the path's start over the saddle. The molecule can desorb instead, so this doesn't rank gases by how readily they react.", "rates": [{"celsius": 300, "log10_per_second": {"r²SCAN+rVV10": -6.3, "CCSD(T) on a cluster": -9.5, "HSE06-D3(BJ)": -6.4, "rev-vdW-DF2": -4.9, "RPBE": null, "ωB97M-V": -9.6}, "spread_in_decades": 4.7}, {"celsius": 400, "log10_per_second": {"r²SCAN+rVV10": -3.6, "CCSD(T) on a cluster": -6.2, "HSE06-D3(BJ)": -3.6, "rev-vdW-DF2": -2.3, "RPBE": null, "ωB97M-V": -6.3}, "spread_in_decades": 4.0}, {"celsius": 500, "log10_per_second": {"r²SCAN+rVV10": -1.5, "CCSD(T) on a cluster": -3.8, "HSE06-D3(BJ)": -1.6, "rev-vdW-DF2": -0.4, "RPBE": null, "ωB97M-V": -3.9}, "spread_in_decades": 3.5}]}, {"of": "Backwards from the path's end over the saddle. The molecule can desorb instead, so this doesn't rank gases by how readily they react.", "rates": [{"celsius": 300, "log10_per_second": {"r²SCAN+rVV10": -8.4, "CCSD(T) on a cluster": -11.9, "HSE06-D3(BJ)": -8.8, "rev-vdW-DF2": -7.0, "RPBE": null, "ωB97M-V": -12.0}, "spread_in_decades": 5.0}, {"celsius": 400, "log10_per_second": {"r²SCAN+rVV10": -5.4, "CCSD(T) on a cluster": -8.4, "HSE06-D3(BJ)": -5.7, "rev-vdW-DF2": -4.2, "RPBE": null, "ωB97M-V": -8.4}, "spread_in_decades": 4.2}, {"celsius": 500, "log10_per_second": {"r²SCAN+rVV10": -3.2, "CCSD(T) on a cluster": -5.7, "HSE06-D3(BJ)": -3.4, "rev-vdW-DF2": -2.1, "RPBE": null, "ωB97M-V": -5.8}, "spread_in_decades": 3.7}]}]}, "states": {"about": "All of these are r²SCAN+rVV10's, unless a key names another method. An atom's number is its place in the cell, and a bonded neighbour is any atom within about 1.3 times the sum of the covalent radii, which at a saddle can be a mere contact. Energies count from the surface before the step, with any arriving gas far away. An imaginary wavenumber is from DFT's curvature along a direction that the optimiser's model gave, so its size is a lower limit. Stiff vibrations are the harmonic ones above 1300 cm⁻¹, of the atoms around the reacting bonds alone. Bader's charges are left out where their basins were doubtful, and on a slab with covalent bonds between like atoms, where their signs can mislead. Löwdin's are on another scale, and are too positive by the electrons that their orbitals miss, as their mean shows. A slab's gap and edges are those of the whole thin slab at its k-points, surface states and underside included, so they aren't the material's own. Those points omit Γ, so they can overstate even the slab's gap, and serve only to compare states. Where a molecule has no bound empty level, its LUMO is a state of its box. The dipole is the whole cell's, and is positive where its positive end is on top.", "in_order": [{"state": "the surface before the step", "is": "a minimum", "lengths_Å": {"Ge8–H83": 1.54}, "stiff_vibrations_per_cm": [2039, 2040, 2044], "bonded_neighbours_Å": {"Ge8": "H83 1.54, Ge5 2.43, Ge4 2.43, Ge20 2.44", "H83": "Ge8 1.54"}, "loewdin_charges_e": {"Ge8": 0.09, "H83": -0.02, "mean of all atoms": 0.03}, "gap_eV": {"r²SCAN+rVV10": 2.12, "HSE06-D3(BJ)": 2.48}, "band_edges_from_the_vacuum_eV": {"r²SCAN+rVV10": {"highest_filled": -4.96, "lowest_empty": -2.84}, "HSE06-D3(BJ)": {"highest_filled": -5.13, "lowest_empty": -2.65}}, "dipole_e_Å": 0.01}, {"state": "the arriving gas", "is": "a molecule of Si₃H₈", "lengths_Å": {"Si86–Si85": 2.34}, "stiff_vibrations_per_cm": [2191, 2198, 2209, 2213, 2217, 2218, 2220, 2222], "bonded_neighbours_Å": {"Si85": "H95 1.49, H94 1.49, Si86 2.34, Si90 2.34", "Si86": "H87 1.48, H89 1.49, H88 1.49, Si85 2.34"}, "loewdin_charges_e": {"Si85": 0.24, "Si86": 0.4, "mean of all atoms": 0.05}, "homo_lumo_gap_eV": {"r²SCAN+rVV10": 6.35, "HSE06-D3(BJ)": 6.88}}, {"state": "the path's start", "is": "a minimum", "energy_eV": -0.34, "lengths_Å": {"Si86–Ge8": 4.19, "Si85–H83": 3.39, "Si86–Si85": 2.34, "Ge8–H83": 1.54}, "bonded_neighbours_Å": {"Ge8": "H83 1.54, Ge5 2.43, Ge4 2.43, Ge20 2.43", "H83": "Ge8 1.54", "Si85": "H95 1.49, H94 1.49, Si86 2.34, Si90 2.34", "Si86": "H89 1.48, H88 1.49, H87 1.49, Si85 2.34"}, "loewdin_charges_e": {"Ge8": 0.09, "H83": -0.04, "Si85": 0.23, "Si86": 0.39, "mean of all atoms": 0.03}, "gap_eV": {"r²SCAN+rVV10": 2.12, "HSE06-D3(BJ)": 2.48}, "dipole_e_Å": -0.01}, {"state": "the saddle", "is": "a saddle", "energy_eV": 1.81, "lengths_Å": {"Si86–Ge8": 2.97, "Si85–H83": 1.86, "Si86–Si85": 2.61, "Ge8–H83": 2.4}, "angles_deg": {"Si85–Si86–Ge8": 99, "H83–Ge8–Si86": 33, "Si86–Si85–H83": 38, "Ge8–H83–Si85": 168}, "imaginary_wavenumber_per_cm": 848, "bonded_neighbours_Å": {"Ge8": "Ge5 2.46, Ge20 2.46, Ge4 2.46, Si86 2.97", "H83": "Si86 1.61, Si85 1.86", "Si85": "H95 1.48, H94 1.48, H83 1.86, Si90 2.34, Si86 2.61", "Si86": "H89 1.47, H87 1.48, H88 1.51, H83 1.61, Si85 2.61, Ge8 2.97"}, "loewdin_charges_e": {"Ge8": -0.17, "H83": 0.03, "Si85": 0.38, "Si86": 0.63, "mean of all atoms": 0.03}, "gap_eV": {"r²SCAN+rVV10": 1.66, "HSE06-D3(BJ)": 1.99}, "dipole_e_Å": 0.5}, {"state": "the path's end", "is": "a minimum", "energy_eV": -0.55, "lengths_Å": {"Si86–Ge8": 2.38, "Si85–H83": 1.49, "Si86–Si85": 4.08, "Ge8–H83": 5.39}, "bonded_neighbours_Å": {"Ge8": "Si86 2.38, Ge5 2.44, Ge4 2.44, Ge20 2.45", "H83": "Si85 1.49", "Si85": "H94 1.49, H83 1.49, H95 1.49, Si90 2.34", "Si86": "H89 1.48, H88 1.48, H87 1.49, Ge8 2.38"}, "loewdin_charges_e": {"Ge8": -0.03, "H83": -0.09, "Si85": 0.39, "Si86": 0.42, "mean of all atoms": 0.03}, "gap_eV": {"r²SCAN+rVV10": 2.11, "HSE06-D3(BJ)": 2.46}, "dipole_e_Å": -0.01}, {"state": "the surface after the step", "is": "a minimum", "lengths_Å": {"Si86–Ge8": 2.38}, "stiff_vibrations_per_cm": [2034, 2037, 2198, 2215, 2225], "bonded_neighbours_Å": {"Ge8": "Si86 2.38, Ge4 2.44, Ge5 2.44, Ge20 2.45", "Si86": "H89 1.48, H88 1.48, H87 1.49, Ge8 2.38"}, "loewdin_charges_e": {"Ge8": -0.03, "Si86": 0.43, "mean of all atoms": 0.03}, "gap_eV": {"r²SCAN+rVV10": 2.11, "HSE06-D3(BJ)": 2.46}, "band_edges_from_the_vacuum_eV": {"r²SCAN+rVV10": {"highest_filled": -4.96, "lowest_empty": -2.86}, "HSE06-D3(BJ)": {"highest_filled": -5.14, "lowest_empty": -2.67}}, "dipole_e_Å": 0.0}, {"state": "the leaving gas", "is": "a molecule of Si₂H₆", "lengths_Å": {"Si85–H83": 1.48}, "stiff_vibrations_per_cm": [2208, 2215, 2216, 2217, 2225, 2226], "bonded_neighbours_Å": {"H83": "Si85 1.48", "Si85": "H94 1.48, H95 1.48, H83 1.48, Si90 2.33"}, "loewdin_charges_e": {"H83": -0.07, "Si85": 0.4, "mean of all atoms": 0.05}, "homo_lumo_gap_eV": {"r²SCAN+rVV10": 7.19, "HSE06-D3(BJ)": 7.46}}]}, "structures": {"about": "Positions in Å of the reacting groups and the atoms that hold them, with the vacuum along +z. The slab is periodic in its plane, so two bonded atoms may be printed a cell apart. The minima and saddles are r²SCAN+rVV10's.", "the path's start": "Ge4 2.00 4.27 15.21; Ge5 6.00 4.26 15.20; Ge8 4.00 5.65 15.19; Ge20 4.00 7.07 13.21; H83 4.02 6.58 16.42; Si85 3.26 8.39 19.19; Si86 2.74 6.11 19.16; H87 3.94 5.25 18.99; H88 2.08 5.74 20.44; H89 1.80 5.81 18.05; Si90 1.30 9.67 19.17; H91 1.55 11.02 18.60; H92 0.24 9.01 18.36; H93 0.79 9.82 20.56; H94 4.03 8.70 20.42; H95 4.11 8.74 18.02", "the saddle": "Ge4 2.06 4.30 15.17; Ge5 5.93 4.32 15.22; Ge8 3.98 5.82 15.41; Ge20 4.00 7.05 13.28; H83 3.79 7.24 17.34; Si85 3.62 8.62 18.57; Si86 3.21 6.06 18.27; H87 4.27 5.03 18.32; H88 2.94 6.39 19.72; H89 1.89 5.76 17.69; Si90 1.42 9.14 19.20; H91 1.09 10.47 18.63; H92 0.50 8.11 18.66; H93 1.31 9.17 20.68; H94 4.59 8.39 19.67; H95 4.20 9.53 17.57", "the path's end": "Ge4 2.00 4.24 15.17; Ge5 6.00 4.23 15.17; Ge8 4.00 5.63 15.23; Ge20 4.00 7.09 13.26; H83 3.76 10.08 18.26; Si85 3.05 9.85 19.54; Si86 4.02 6.50 17.44; H87 3.92 5.30 18.32; H88 5.28 7.22 17.76; H89 2.87 7.39 17.72; Si90 0.76 9.50 19.20; H91 0.19 10.57 18.33; H92 0.49 8.18 18.56; H93 0.06 9.54 20.51; H94 3.66 8.69 20.22; H95 3.24 11.05 20.40"}, "notes_on_the_results": {"doubts": ["Another proposed path, which might be lower, came to nothing in DFT. It reacted in another way first."]}, "run_times": ["relaxations with the learned potential PET-MAD and D3(BJ) (84 atoms): 24 s on 8 vCPUs (AMD EPYC).", "search for the step's paths with the learned potential PET-MAD and D3(BJ) (95 atoms): 2,596 s on 16 vCPUs (AMD EPYC).", "r²SCAN+rVV10 relaxation in our DFT code, with the learned potential PET-MAD choosing the steps, 5 runs (84 to 95 atoms): 78 to 120 s each on 16 vCPUs (AMD EPYC).", "r²SCAN+rVV10 single point in our DFT code, with a search for lower electronic states, 8 runs (84 to 95 atoms): 114 to 421 s each on 16 vCPUs (AMD EPYC, Intel Xeon, Intel Xeon 6975P-C).", "r²SCAN+rVV10 relaxation of a molecule in our DFT code, with the learned potential PET-MAD choosing the steps, 2 runs (8 to 11 atoms): 22 to 34 s each on 8 vCPUs (AMD EPYC).", "r²SCAN+rVV10 single point of a molecule in our DFT code, with a search for lower electronic states, 2 runs (8 to 11 atoms): 30 to 31 s each on 8 vCPUs (AMD EPYC).", "r²SCAN+rVV10 search for saddles and their ends in our DFT code, with the learned potential PET-MAD choosing the steps (95 atoms): 11,565 s on 16 vCPUs (AMD EPYC).", "rev-vdW-DF2 single point of a molecule in our DFT code, with a search for lower electronic states, 2 runs (8 to 11 atoms): 13 to 44 s each on 8 vCPUs (AMD EPYC, Intel Xeon).", "RPBE single point of a molecule in our DFT code, with a search for lower electronic states, 2 runs (8 to 11 atoms): 8 to 25 s each on 8 vCPUs (AMD EPYC, Intel Xeon).", "HSE06-D3(BJ) single point of a molecule in our DFT code, with a search for lower electronic states, 2 runs (8 to 11 atoms): 28 to 71 s each on 8 vCPUs (AMD EPYC, Intel Xeon).", "ωB97M-V single point of a molecule in our DFT code, with a search for lower electronic states, 2 runs (8 to 11 atoms): 118 to 239 s each on 8 vCPUs (Intel Xeon).", "rev-vdW-DF2 single point in our DFT code, with a search for lower electronic states (84 atoms): 78 s on 16 vCPUs (AMD EPYC).", "RPBE single point in our DFT code, with a search for lower electronic states (84 atoms): 113 s on 16 vCPUs (AMD EPYC).", "HSE06-D3(BJ) single point in our DFT code, with a search for lower electronic states (84 atoms): 20 s on one H200.", "ωB97M-V single point in our DFT code, with a search for lower electronic states (84 atoms): 64 s on one H200.", "rev-vdW-DF2 single points on 4 structures in our DFT code, with a search for lower electronic states (95 atoms): 566 s on 16 vCPUs (AMD EPYC).", "RPBE single points on 4 structures in our DFT code, with a search for lower electronic states (95 atoms): 365 s on 16 vCPUs (AMD EPYC).", "HSE06-D3(BJ) single points on 4 structures in our DFT code, with a search for lower electronic states (95 atoms): 4,741 s on 16 vCPUs (AMD EPYC).", "a run of our DFT code that needed more memory (95 atoms): 4,475 s on 16 vCPUs (AMD EPYC).", "ωB97M-V single points on 4 structures in our DFT code, with a search for lower electronic states (95 atoms): 11,274 s on 32 vCPUs (AMD EPYC 9755).", "r²SCAN+rVV10 force constants by finite differences in our DFT code, 5 runs (84 to 95 atoms): 544 to 5,967 s each on 16 vCPUs (AMD EPYC, Intel Xeon).", "r²SCAN+rVV10 force constants by finite differences in our DFT code, 2 runs (8 to 11 atoms): 328 to 434 s each on 8 vCPUs (AMD EPYC, Intel Xeon).", "single points of a molecule or a capped cluster in HSE06-D3(BJ), ωB97M-V, r²SCAN+rVV10, in a triple-zeta basis, in our DFT code, 7 runs (8 to 25 atoms): 5 to 41 s each on 8 vCPUs (AMD EPYC, Intel Xeon).", "CCSD(T) of a molecule or a capped cluster in a triple-zeta basis, with MP2 in a quadruple-zeta one, in our DFT code, 2 runs (14 to 17 atoms): 37 to 74 s each on 16 vCPUs (AMD EPYC).", "CCSD(T) of a molecule or a capped cluster in a triple-zeta basis, with MP2 in a quadruple-zeta one, in our DFT code, 2 runs (8 to 11 atoms): 10 to 20 s each on 8 vCPUs (AMD EPYC, Intel Xeon).", "CCSD(T) of a molecule or a capped cluster in a triple-zeta basis, with MP2 in a quadruple-zeta one, in our DFT code, 3 runs (25 atoms): 76 to 115 s each on 32 vCPUs (AMD EPYC)."]}